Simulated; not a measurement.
{"material": "amorphous Hf₈₀Sc₁₄Y₆ oxide", "family": "amorphous high-κ oxides", "design": {"base": "Hf", "second": "Y", "second_percent": 6, "third": "Sc", "third_percent": 14, "fourth": null, "fourth_percent": 0, "nitrogen": 0}, "nominal_atomic_percent": {"Hf": 27.59, "O": 65.52, "Sc": 4.83, "Y": 2.07}, "method": "One cell of this glass, which learned potentials quenched from the melt and DFT then relaxed. One cell's values scatter about the glass's. Springs kept the hot anions from pairing. So fast a quench leaves more disorder than a real glass has, and the composition may really crystallise or unmix. VASP then calculated the cells in r²SCAN+rVV10 at one k-point, without spin. A cell counts as relaxed if no force is over 0.15 eV/Å. A learned potential proposes how the ions follow a strain or a field, and directions in which it slides are pinned. That can leave one cell's modulus a fifth too high. The moduli are Voigt's averages, an upper bound. Neighbours are counted within 1.32 times the cation's usual distance to its three nearest anions, and their means are over the cations. The mean bond length averages each kind of bond's median. The formation energy is from the elements' crystals and molecules, whose runs had their own cutoff and k-meshes, with no correction. The electrons' responses are plain r²SCAN's. The spectrum is of independent electrons on a finer mesh, with the empty bands raised by HSE06's shift. Tauc's line is fitted where α is 30,000 to 200,000 per cm, and no gap is given where it ends well below the cells' lowest transitions. The index is at 633 nm, from ε∞ in a finite field, with that spectrum's dispersion.", "check_against_measurements": {"summary": "Against measurements on dense films and bulk glasses of oxides and oxynitrides, this method's mean error, and its root-mean-square error in a change, were: density 1% low and 5% (45 cases); Young's modulus 18% low and 21% (29 cases); index 1% high and 3% (34 cases); dielectric constant κ 3% low and 37% (76 cases); Tauc gap 13% low and 23% (31 cases, and 1 with no value). Over amorphous materials of all sorts, they were 1% high and 2% for 50 bond lengths, and 1% high and 13% for 53 coordination numbers. No formation energy or thermal conductivity was compared.", "properties": {"density": {"bar": "met", "least_change_taken_as_resolved": "12%"}, "Young's modulus": {"bar": "missed, with an error in a change of 21% (23% among films), against a bar of 11% and 64% for predicting no change", "least_change_taken_as_resolved": "26%"}, "refractive index": {"bar": "missed, with an error in a change of 4.1% among films, against a bar of 3.5% and 19% for predicting no change", "least_change_taken_as_resolved": "7%"}, "dielectric constant κ": {"bar": "missed, with an error in a change of 37% (45% among films), against a bar of 15% and 90% for predicting no change", "least_change_taken_as_resolved": "57%"}, "Tauc gap": {"bar": "missed, with an error in a change of 23%, against a bar of 9% and 39% for predicting no change", "least_change_taken_as_resolved": "26%"}, "mean bond length": {"bar": "missed, with an error in a change of 2.7% among films, against a bar of 2% and 22% for predicting no change", "least_change_taken_as_resolved": "4%"}, "mean coordination number": {"bar": "missed, with an error in a change of 13% (15% among films), against a bar of 10% and 69% for predicting no change", "least_change_taken_as_resolved": "17%"}}}, "atoms_in_the_cell": {"Hf": 28, "O": 65, "Sc": 5, "Y": 1}, "density_g_per_cm3": 8.758, "youngs_modulus_gpa": 149.686, "mean_coordination": 6.412, "mean_bond_length_angstrom": 2.108, "formation_energy_ev_per_atom": -3.775, "bulk_modulus_gpa": 120.118, "shear_modulus_gpa": 57.914, "failures": [], "structure_from_the_learned_potential": {"cubic_cell_side_angstrom": 10.673, "positions_angstrom": {"Hf": [[0.558, 4.95, 9.28], [7.286, 1.523, 5.881], [2.027, 9.723, 8.148], [7.224, 9.97, 8.822], [1.668, 9.86, 4.07], [1.68, 1.462, 0.105], [9.491, 8.061, 3.311], [4.509, 10.302, 6.087], [4.598, 1.909, 8.766], [7.236, 2.83, 2.279], [2.868, 4.383, 0.95], [6.547, 10.431, 3.044], [4.673, 4.407, 4.08], [1.238, 5.832, 3.78], [9.817, 3.677, 6.775], [0.5, 2.653, 2.967], [2.993, 7.319, 6.02], [10.007, 0.646, 7.798], [9.081, 7.34, 9.816], [7.714, 5.281, 4.947], [5.155, 4.733, 7.165], [1.267, 8.577, 1.114], [4.129, 9.886, 0.822], [9.242, 10.443, 0.964], [5.924, 4.848, 10.25], [3.694, 7.27, 9.873], [6.74, 8.163, 6.294], [9.387, 5.194, 1.94]], "O": [[1.003, 0.65, 9.09], [10.564, 6.773, 8.567], [1.031, 4.394, 7.405], [0.885, 3.887, 4.615], [2.37, 10.269, 1.858], [8.47, 2.207, 7.435], [7.274, 6.365, 10.097], [3.604, 0.881, 10.313], [9.886, 5.645, 0.039], [6.343, 1.042, 9.354], [8.193, 7.65, 4.956], [5.196, 8.677, 10.223], [7.568, 4.742, 2.917], [1.196, 1.083, 4.02], [1.167, 6.53, 5.69], [6.917, 1.602, 3.886], [0.14, 9.517, 7.493], [8.451, 7.076, 1.712], [9.741, 5.928, 3.846], [8.937, 0.602, 9.587], [3.7, 3.294, 7.581], [6.225, 3.595, 8.559], [3.135, 5.305, 2.879], [9.636, 3.718, 8.888], [0.03, 8.838, 4.766], [7.7, 0.973, 1.479], [5.507, 8.771, 2.258], [4.786, 8.225, 5.604], [3.486, 2.835, 4.691], [8.524, 3.309, 5.207], [8.238, 9.505, 2.625], [6.458, 10.109, 5.074], [5.652, 6.145, 3.845], [3.228, 7.9, 1.238], [8.158, 8.118, 8.008], [10.339, 8.815, 10.592], [1.555, 3.368, 10.276], [9.082, 5.507, 6.456], [3.707, 5.4, 5.823], [5.065, 0.604, 1.93], [2.445, 9.426, 6.061], [0.018, 1.227, 1.177], [2.355, 2.524, 1.889], [5.746, 9.4, 7.619], [2.439, 9.102, 10.049], [4.945, 6.129, 0.835], [6.482, 6.207, 6.508], [3.454, 0.436, 7.717], [4.792, 5.911, 8.789], [0.025, 9.589, 2.38], [2.602, 7.734, 3.934], [5.54, 1.393, 6.73], [9.32, 3.113, 2.386], [2.887, 7.756, 8.002], [7.334, 3.6, 0.363], [0.776, 4.544, 2.076], [4.293, 3.55, 10.462], [8.195, 10.544, 6.987], [0.51, 7.103, 2.278], [2.221, 5.871, 10.365], [7.826, 9.06, 10.563], [0.385, 1.931, 6.661], [5.156, 3.23, 2.548], [6.094, 3.915, 5.482], [3.741, 10.635, 4.249]], "Sc": [[4.281, 7.206, 2.882], [3.717, 1.618, 3.116], [2.116, 3.128, 6.21], [7.953, 2.514, 9.41], [6.642, 7.657, 0.881]], "Y": [[10.041, 7.548, 6.549]]}}, "structure_relaxed_by_dft": {"cubic_cell_side_angstrom": 10.639, "positions_angstrom": {"Hf": [[0.576, 4.901, 9.249], [7.251, 1.493, 5.848], [2.017, 9.713, 8.13], [7.161, 9.909, 8.833], [1.653, 9.82, 4.065], [1.683, 1.433, 0.139], [9.466, 8.029, 3.316], [4.49, 10.288, 6.064], [4.578, 1.928, 8.729], [7.184, 2.837, 2.259], [2.905, 4.362, 0.959], [6.526, 10.42, 3.022], [4.655, 4.417, 4.06], [1.223, 5.794, 3.789], [9.796, 3.633, 6.724], [0.483, 2.638, 2.955], [2.985, 7.319, 6.004], [9.953, 0.616, 7.792], [9.064, 7.305, 9.809], [7.703, 5.275, 4.922], [5.153, 4.73, 7.126], [1.279, 8.535, 1.116], [4.129, 9.87, 0.793], [9.216, 10.402, 0.975], [5.905, 4.833, 10.196], [3.685, 7.245, 9.838], [6.724, 8.161, 6.271], [9.368, 5.163, 1.924]], "O": [[0.974, 0.642, 9.089], [10.55, 6.743, 8.56], [1.045, 4.351, 7.374], [0.859, 3.865, 4.629], [2.353, 10.287, 1.791], [8.437, 2.171, 7.394], [7.249, 6.341, 10.081], [3.587, 0.868, 10.248], [9.857, 5.587, 0.026], [6.307, 1.036, 9.325], [8.171, 7.618, 4.94], [5.213, 8.654, 10.172], [7.533, 4.743, 2.889], [1.219, 1.091, 4.017], [1.167, 6.513, 5.684], [6.781, 1.638, 3.869], [0.136, 9.462, 7.489], [8.464, 7.061, 1.683], [9.699, 5.899, 3.84], [8.881, 0.568, 9.577], [3.691, 3.309, 7.536], [6.227, 3.59, 8.511], [3.112, 5.323, 2.887], [9.63, 3.654, 8.853], [0.024, 8.809, 4.778], [7.678, 0.968, 1.507], [5.5, 8.765, 2.243], [4.775, 8.214, 5.537], [3.484, 2.838, 4.672], [8.503, 3.266, 5.161], [8.227, 9.48, 2.643], [6.46, 10.104, 5.06], [5.658, 6.151, 3.809], [3.247, 7.902, 1.242], [8.117, 8.08, 8.016], [10.317, 8.794, 10.571], [1.575, 3.352, 10.262], [9.054, 5.466, 6.448], [3.724, 5.423, 5.78], [5.054, 0.631, 1.894], [2.437, 9.418, 6.05], [0.0, 1.235, 1.201], [2.35, 2.522, 1.893], [5.689, 9.376, 7.582], [2.438, 9.058, 10.017], [4.901, 6.084, 0.824], [6.472, 6.202, 6.48], [3.403, 0.494, 7.658], [4.785, 5.902, 8.749], [0.056, 9.548, 2.396], [2.568, 7.758, 3.918], [5.515, 1.403, 6.709], [9.267, 3.096, 2.394], [2.893, 7.751, 7.973], [7.318, 3.589, 0.348], [0.768, 4.512, 2.084], [4.287, 3.517, 10.386], [8.141, 10.464, 6.984], [0.507, 7.057, 2.275], [2.222, 5.859, 10.356], [7.801, 9.022, 10.573], [0.384, 1.877, 6.642], [5.094, 3.279, 2.477], [6.082, 3.916, 5.448], [3.743, 10.58, 4.206]], "Sc": [[4.267, 7.232, 2.91], [3.709, 1.62, 3.104], [2.11, 3.052, 6.202], [7.925, 2.502, 9.365], [6.628, 7.611, 0.907]], "Y": [[10.008, 7.508, 6.556]]}}, "run_times": ["melt and quench on the learned potential PET-MAD-S 1.6 (with VASP's single points, to correct its pressure), 6 runs (99 to 101 atoms): 6,806 to 11,150 s each on 4 vCPUs (AMD EPYC).", "r²SCAN+rVV10 relaxation in VASP, 6 runs (99 to 101 atoms): 392 to 2,817 s each on 16 vCPUs (AMD EPYC, Intel Xeon).", "r²SCAN response to a field in VASP, 4 runs (99 to 101 atoms): 1,156 to 2,611 s each on 16 vCPUs (AMD EPYC, Intel Xeon).", "r²SCAN+rVV10 force constants in VASP, 4 runs (99 to 101 atoms): 679 to 839 s each on 16 vCPUs (AMD EPYC, Intel Xeon).", "r²SCAN+rVV10 elastic constants in VASP, 6 runs (99 to 101 atoms): 1,111 to 3,958 s each on 16 vCPUs (AMD EPYC, Intel Xeon).", "HSE06 levels in VASP, 4 runs (99 to 101 atoms): 263 to 504 s each on 16 vCPUs (AMD EPYC).", "r²SCAN optical spectrum in VASP, 4 runs (99 to 101 atoms): 639 to 1,094 s each on 16 vCPUs (AMD EPYC)."]}